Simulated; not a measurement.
{"formula": "Cd2TeSe", "space_group": "P3m1", "property": "orbital make-up of the electronic states", "method": {"name": "r²SCAN+rVV10, with Löwdin's projections of the states", "program": "our DFT code", "known_error": "In our tests on 61 crystals, our DFT code and VASP agreed within 0.05 eV on a centre and 1 point on a share nine times in ten, but another choice of orbitals often changes a share by 10 to 60% of itself, and typically moves a centre by 0.1 eV, or by 0.3 for an early metal's d and 0.7 for a metal's p."}, "notes": ["Our DFT code projects the states on free atoms' orbitals, made orthogonal by Löwdin's method, and our own script averages over energy, so counts and shares are approximate.", "A shell's centre is the mean energy of the middle 80% of its filled states, over all its element's atoms, and its marks are the means around their 10% and 90% points. Its count includes its share of the bonds, so a formally empty shell has one too.", "In our tests against measurement (in arXiv:1505.05245 and arXiv:2007.11150), r²SCAN put the d states of Zn and Cd 1.6 to 3.2 eV too high.", "Energies are from the valence-band top, and states are counted down to −17 eV. A shell may have gaps between its marks, so its centre is a mean and needn't be a level. Weight in a distant band can pull a mark far out, and the centre too.", "The shares of the highest filled and the lowest empty state are means over any states that are degenerate with them. Those within 0.3 eV can differ, since a flatter band nearby can outweigh that state.", "These states are calculated without spin–orbit coupling, which would split Se 4p and Te 5p.", "The remaining notes are on the crystal's structure and ground state.", "Without spin–orbit coupling, a narrow gap in r²SCAN+rVV10 of a compound of Sb, Te, Hg or Tl can be too wide as well as too narrow.", "With spin–orbit coupling a gap in r²SCAN+rVV10 is usually too narrow, so it needn't be nearer the real one than the gap without."], "caution": "Some of these results are doubtful; see the notes after them.", "structure": {"cell": {"a": 4.459, "c": 7.303}, "sites": [["Cd", "1a", 0, 0, 0], ["Cd", "1b", "1/3", "2/3", 0.4678], ["Te", "1a", 0, 0, 0.613], ["Se", "1b", "1/3", "2/3", 0.1059]], "relaxed_in": "r²SCAN+rVV10", "starting_structure": "a calculated one from the Materials Project"}, "values": {"filled_shells": {"Cd 4d": {"electrons_per_atom": 10.0, "centre_eV": -8.35, "lower_mark_eV": -8.6, "upper_mark_eV": -8.0}, "Te 5s": {"electrons_per_atom": 1.9, "centre_eV": -10.8, "lower_mark_eV": -11.2, "upper_mark_eV": -7.1}, "Te 5p": {"electrons_per_atom": 5.1, "centre_eV": -1.99, "lower_mark_eV": -4.5, "upper_mark_eV": -0.7}, "Se 4p": {"electrons_per_atom": 5.2, "centre_eV": -2.48, "lower_mark_eV": -4.8, "upper_mark_eV": -1.2}}, "shares_within_0.3_eV_of_the_valence_band_top_percent": {"Te 5p": 84, "Se 4p": 9, "Cd 4d": 4, "the rest": 3}, "shares_within_0.3_eV_of_the_conduction_band_bottom_percent": {"Te 5s": 6, "Se 4p": 6, "Te 5p": 6, "the rest": 81}, "shares_of_the_highest_filled_state_percent": {"Te 5p": 83, "Se 4p": 11, "Cd 4d": 4, "the rest": 2}, "shares_of_the_lowest_empty_state_percent": {"Te 5s": 8, "Te 5p": 2, "the rest": 90}}, "ground_state": {"method": "r²SCAN+rVV10", "program": "our DFT code", "energy_above_hull_meV_per_atom": 21, "magnetic_order": "none"}, "notes_on_the_results": {"notes": ["At the conduction-band bottom the band is so light that few k-points lie near it, so the shares within 0.3 eV of it may be off by 10 points.", "The rest of the states lies in shells that aren't named, such as most elements' outer s, or in no orbital, as between the atoms. At the conduction-band bottom it is so large that the named shells are a poor description. Most metals' empty p shells aren't projected on, so their neighbours' counts and shares take in part of that weight.", "The remaining notes are on the crystal's structure and ground state.", "Another structure of this formula, one from the Materials Project in space group P-4m2, lies 6 meV per atom below the crystal."]}, "run_times": {"this_property": ["Our DFT code, r²SCAN+rVV10 single point with density of states (4 atoms, 256 k-points, 1,568-point k-mesh for the density of states): 28 s on 4 vCPUs (AMD EPYC)."]}}